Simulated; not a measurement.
{"formula": "CsCuCdF6", "space_group": "Imma", "property": "magnetic ground state among collinear orders", "method": {"name": "r²SCAN", "program": "dft", "known_error": "On insulators without a U in our tests, it told rightly whether a magnet has a net moment or is an antiferromagnet in 124 of 135, missed measured ordered moments by 0.4 μB on average, and gave an order to 9 of 22 that really have none. Its competing phases and elements may have used any of our builds. Put on one zero, their energies agreed within 0.13 meV per atom in nine of ten, but about one magnetic run in fifty ended in another state."}, "notes": ["The moments are spins alone, and a site's is that within a sphere whose radius is about 0.4 of its atom's shortest bond.", "A label such as F3 counts that element's sites, in the structure's order."], "caution": "Some of these results are doubtful; see the notes after them.", "values": {"magnetic_order": "antiferromagnetic", "kind_of_order_is_decided_in_this_method": true, "net_moment_μB_per_formula_unit": 0.0, "site_moments_μB": {"Cu": [1.16, -1.16], "F3": [0.12, -0.12]}, "list_of_orders": [{"order": "the ground state's order (spins opposed in all of the Cu–Cu pairs at 3.74 Å and all at 6.41 Å)", "energy_meV_per_magnetic_atom": -192}, {"order": "spins opposed in all of the Cu–Cu pairs at 3.74 Å and none at 6.41 Å", "energy_meV_per_magnetic_atom": -188}, {"order": "spins opposed in half of the Cu–Cu pairs at 3.74 Å and half at 6.41 Å", "energy_meV_per_magnetic_atom": -111}, {"order": "spins opposed in none of the Cu–Cu pairs at 3.74 Å and all at 6.41 Å", "energy_meV_per_magnetic_atom": -5.9}, {"order": "parallel spins", "energy_meV_per_magnetic_atom": 0}]}, "structure": {"cell": {"a": 7.484, "b": 7.66, "c": 10.278}, "sites": [["Cs", "4e", 0, 0.25, 0.6037], ["Cu", "4c", 0.25, 0.25, 0.25], ["Cd", "4a", 0, 0, 0], ["F", "4e", 0, 0.25, 0.2606], ["F", "4e", 0, 0.25, 0.9001], ["F", "16j", 0.2405, 0.0769, 0.1208]], "relaxed_in": "r²SCAN", "starting_structure": "a calculated one from the Alexandria database"}, "ground_state": {"method": "r²SCAN", "program": "dft", "energy_above_hull_meV_per_atom": 0}, "notes_on_the_results": {"notes": ["By their coarse meshes of k-points, the list's energies can be several meV off.", "Spins are opposed in all of the Cu–Cu pairs at 3.74 Å. The spins form alternating (101) layers, 3.0 Å apart. The pairs that F bridges at over 140° are Cu–F–Cu at 3.74 Å (173°), all opposed.", "This is the lowest state found from 16 collinear starts. The list's distances and energies, per Cu, are from rougher runs with fewer k-points, on one structure close to the final one. With the two compared states relaxed and with the full k-points, this state lies 162 meV per Cu below parallel spins. The list leaves out further states, from −3.0 up.", "Without a U, the gap in r²SCAN of a compound with moments on an open d shell can be several times too narrow."]}}